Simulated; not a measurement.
{"formula": "Li2HoSbS4", "space_group": "P2/m", "property": "relaxed structure and formation energy", "method": {"name": "r²SCAN", "program": "our DFT code", "known_error": "On compounds of trivalent lanthanides with 4f in the core in our tests, it missed measured volumes by 1.5% and five formation enthalpies by 0.1 eV per atom on average. Its competing phases and elements may have used any of our builds. Put on one zero, their energies agreed within 0.13 meV per atom in nine of ten, but about one magnetic run in fifty ended in another state."}, "notes": ["A learned potential took the relaxation's first steps, and DFT finished it. No distortion of lower symmetry was looked for, except any that an order of spins or orbitals brings, so the crystal may be unstable against one.", "The values with spin–orbit coupling rest on a further run, with no atom moved. All the others leave it out.", "The hull is built from a list of measured and predicted phases of these elements, in the same method. Most of those were relaxed by a learned potential and then loosely by DFT, which in a few left the potential's cell as it was.", "A label such as Li1 counts that element's sites, in the structure's order.", "The formation energy is relative to bcc Li, hcp Ho (taken without spin, though weak 5d moments would lower that metal by about 20 meV per atom in r²SCAN with 4f frozen), rhombohedral Sb and orthorhombic S₈.", "Our list of phases has no other structure of this formula, so none was compared.", "Ho is calculated as trivalent, with its 4f electrons held in the core, so their moment and levels are left out. Its PAW file is pslibrary's, regenerated with an added f projector that was set by agreement with VASP.", "Holding 4f in the core leaves false steps in formation energy from one lanthanide to the next. The energy above the hull mostly cancels these steps. A frozen 4f shell overstates the lanthanides' contraction. In our r²SCAN tests against measured cells, insulators' volumes were typically 2% too large with Pr or Nd and 1 to 2% too small with Dy to Tm, against 0.5% too large with Y, La or Lu.", "The gap in r²SCAN is typically 20 to 30% too narrow, by our tests.", "Its values with spin–orbit coupling are our DFT code's without it, plus the changes that VASP finds in r²SCAN, since our DFT code can't add it with our PAW files that hold 4f electrons in the core."], "values": {"formation_energy_eV_per_atom": -1.43, "energy_above_hull_meV_per_atom": 30, "band_gap_eV": 1.72, "gap_is_direct": false, "least_direct_gap_eV": 2.1, "density_g_per_cm3": 4.38, "volume_Å3_per_atom": 20.32, "magnetic_order_without_4f_moments": "none", "formation_energy_with_spin_orbit_eV_per_atom": -1.423, "band_gap_with_spin_orbit_eV": 1.68, "least_direct_gap_with_spin_orbit_eV": 2.05, "dimensions_of_bonding": 3, "is_polar": false, "nearest_neighbours_Å": {"Li–S": 2.7, "Ho–S": 2.72, "Sb–S": 2.74}, "neighbours": {"Li1": "6 S (4 at 2.70 and 2 at 2.74 Å) [LiS₆ octahedron]", "Li2": "6 S (4 at 2.73 and 2 at 2.75 Å) [LiS₆ octahedron]", "Ho": "6 S (4 at 2.72 and 2 at 2.73 Å) [HoS₆ octahedron]", "Sb": "6 S (2 at 2.74 and 4 at 2.75 Å) [SbS₆ octahedron]", "S1": "2 Ho at 2.72 Å, 3 Li (2 at 2.73 and 1 at 2.74 Å) and 1 Sb at 2.74 Å", "S2": "3 Li (2 at 2.70 and 1 at 2.75 Å), 1 Ho at 2.73 Å and 2 Sb at 2.75 Å"}, "shortest_distances_of_other_pairs_Å": {"Li–Ho": 3.82, "Li–Sb": 3.82, "Li–Li": 3.88, "Ho–Ho": 3.88, "Sb–Sb": 3.88, "Ho–Sb": 3.9}, "lowest_mixture_of_other_formulas": [{"formula": "LiHoS2", "space_group": "R-3m", "share_of_atoms": 0.5, "formation_energy_eV_per_atom": -2.132, "structure_is_from": "the Materials Project"}, {"formula": "LiSbS2", "space_group": "Pnma", "share_of_atoms": 0.5, "formation_energy_eV_per_atom": -0.787, "structure_is_from": "our own calculations"}], "energy_above_that_mixture_meV_per_atom": 30}, "structure": {"cell": {"a": 6.583, "b": 3.88, "c": 6.777, "beta": 110.11}, "sites": [["Li", "1a", 0, 0, 0], ["Li", "1f", 0, 0.5, 0.5], ["Ho", "1e", 0.5, 0.5, 0], ["Sb", "1g", 0.5, 0, 0.5], ["S", "2m", 0.2512, 0, 0.7507], ["S", "2n", 0.2471, 0.5, 0.245]], "relaxed_in": "r²SCAN", "before_relaxation": {"source": "a calculated one from the Alexandria database", "space_group": "P2/m", "cell": {"a": 6.592, "b": 3.897, "c": 6.795, "beta": 110.06}, "sites": [["Li", "1a", 0, 0, 0], ["Li", "1f", 0, 0.5, 0.5], ["Ho", "1e", 0.5, 0.5, 0], ["Sb", "1g", 0.5, 0, 0.5], ["S", "2m", 0.2502, 0, 0.7508], ["S", "2n", 0.246, 0.5, 0.2453]]}}, "notes_on_the_results": {"notes": ["Through its 6 S, Li1 shares edges with 6 Li, 4 Ho and 2 Sb, and corners with 6 Sb. Through its 6 S, Li2 shares edges with 6 Li, 2 Ho and 4 Sb, and corners with 6 Ho. Through its 6 S, Ho shares edges with 6 Li, 2 Ho and 4 Sb, and corners with 6 Li. Through its 6 S, Sb shares edges with 6 Li, 4 Ho and 2 Sb, and corners with 6 Li.", "No moments survive from a start with parallel spins.", "The band gap is indirect, from the zone-boundary point k = (0, 0.5, 0) to the zone-boundary point k = (0.5, 0, 0). The least direct gap lies at the zone-boundary point k = (0, 0, 0.5). Here k is in the reciprocal axes of the conventional cell.", "In VASP's r²SCAN, the gap with spin–orbit coupling is 1.68 eV, against 1.73 eV without it."]}, "run_times": {"relaxation_and_ground_state": ["The learned potential PET-OMat, first guess at the structure, which DFT may not use (8 atoms): 7 s on 4 vCPUs (AMD EPYC).", "Our DFT code, r²SCAN single point, 2 runs (8 atoms): 14 s (54 k-points, spin-polarised) and 14 s (240 k-points) on 4 vCPUs (Intel Xeon).", "Our DFT code, r²SCAN relaxation (8 atoms, 54 k-points, 6 steps): 13 s on 4 vCPUs (Intel Xeon).", "Our DFT code, r²SCAN single point with band energies, 3 runs (8 atoms, 54 k-points): from 12 s (bands at 10 k-points) to 18 s (bands at 39 k-points) on 4 vCPUs (Intel Xeon), summing to 45 s."]}}